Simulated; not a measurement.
{"film": "amorphous InGaZnO₄ of low density (5.24 g/cm³)", "defect": "one H in an oxygen vacancy", "method": "Plane-wave PAW DFT in VASP 6.6.1, with the potentials In_d, Ga_d_GW, Zn, O and H, at 450 eV, in a periodic amorphous cell of about 72 metal atoms, made self-consistent at the one k-point (¼, ¼, ¼). Each run begins with a rough one in PBEsol, which in a charged cell gives a BRMIX warning, as it starts from neutral atoms. Every run is a single point at a structure that r²SCAN relaxed in our DFT code, in a cell that a learned potential had quenched. A defect's structure is a minimum from a search about one site. It needn't be the lowest there, nor its charge the stable one. The cell has one defect for about 100 O, and a uniform background cancels any charge. Its O are matched to the perfect film's by the least movement, which also names any vacant site, and a distance from the defect is from the nearest of that site and its H. r²SCAN and LAK are meta-GGAs, and HSE06 is a screened hybrid. A quadrupole coupling, as NMR sees it, is C_Q = eQV_zz/h, where V_zz is the largest principal value in size of the electric field gradient at the nucleus, with the atoms at rest and no spin. η is that tensor's asymmetry, from 0 to 1, and near 1 the sign of C_Q means little. Q is 2.85783 for ²H, −25.58 for ¹⁷O, 772 for ¹¹⁵In, 107 for ⁷¹Ga and 122 for ⁶⁷Zn, in mb (Pyykkö, Mol. Phys. 116, 1328, 2018), the last good to 8%. The cores are frozen, so their polarisation is left out. The atoms described are any H, any hydroxyl's O, the nearest metal to any H on metal and, where electrons are trapped, the nearby metal or pair of metals whose spheres gain most s electrons in r²SCAN. Beside an H, those must also match the metals that hold the electrons in our DFT code. If that leaves no O or no metal, the most changed one is added, which is that within 4 Å whose 1s level the defect moves most, up or down. In, Ga and Zn count as bonded to O within 2.65, 2.35 and 2.5 Å, and to H within 2.45, 2.2 and 2.25, and H to O within 1.3.", "film's_making": "The film is modelled by 8 cubic, periodic and stoichiometric cells of 168 atoms, with no surface and no hydrogen of their own. A learned potential cooled each from a melt, at 10 K/ps from 1,900 to 700 K, in a swollen box that it then released, which left it less dense, with wider voids. r²SCAN relaxed the cells to zero pressure, though a cube keeps a shear stress of about 1 GPa, and aged them: it put a vacancy (neutral, and +2) or a proton at each O, or a hydride beside each metal atom, relaxed, undid that and relaxed again, and kept any form that was over 0.04 eV lower with no O–O or metal–metal bond. A wider search can still find lower ones. A sputtered or ALD film isn't made so, and its structure may differ.", "known_errors": "Against PySCF's r²SCAN with all electrons in 11 small molecules, the gradients at In, Ga and Zn were on average 10 to 12% too small with the usual potentials, and 2 to 4% with semicore ones, which free the next s and p shells. With either they were about 4% too small at O, and 3% too large at H. In four cells of amorphous InGaZnO₄, semicore potentials raised In's by 10%, Ga's by 9% and Zn's by 4%. No value here is corrected for that. In five defects' cells with the usual potentials, a cutoff of 600 eV or four k-points moved an element's in r²SCAN by under 1% on average. No larger cell was tried, and no second code has repeated a film.", "lab_check": "Against seven measured couplings of Zn, Ga and O in crystalline oxides and hydroxides, r²SCAN's median miss was 20%, which misses our bar of 15%, LAK's 20% and HSE06's 18%. r²SCAN's were 20 to 26% too small at three Ga, 43% at the one Zn, and up to 17% too large at three O. With semicore potentials, which we tried afterwards, its median miss was 18%. We found none at In or H, or in a film.", "series": "Quadrupole couplings: single H atoms in oxygen vacancies in amorphous InGaZnO₄ of low density (5.24 g/cm³)", "cell": {"name": "cell 8, site 78", "atoms_with_no_defect": "In24 Ga24 Zn24 O96", "side_Å": 13.34, "film's_density_g/cm³": 5.24}, "charge": "−1", "hydrogen_is": "H on metal", "metals_about_the_vacant_site_in_the_perfect_film": "GaZn2", "atoms_within_4_Å_of_the_defect_or_described_below,_by_their_numbers_in_this_cell,_xyz_in_Å": "the vacant site: 0.18 -1.42 -0.03; H 167: 0.00 0.00 0.00; Zn 66: -1.57 -0.24 -0.08; Zn 64: -0.34 -2.93 -0.39; Zn 65: 0.68 1.19 0.92; Ga 43: 1.41 -1.88 1.08; O 153: 0.16 1.98 -1.61; O 146: -2.18 -2.00 -0.99; O 132: 1.47 -0.29 2.15; O 114: -2.34 1.00 -1.31; O 148: -0.93 1.96 1.99; O 77: 2.53 0.53 -1.56; O 83: -2.59 -0.59 1.55; O 117: -0.29 -3.43 -2.35; O 95: 3.25 -1.82 0.47; Ga 36: 1.25 1.14 -2.73; O 165: 1.54 -3.39 2.23; O 134: 1.84 2.67 0.58; O 133: -1.29 -4.37 0.87; Ga 30: -2.12 0.75 2.75; Ga 34: -1.57 2.65 -1.91; Zn 69: -1.94 -2.52 -2.87; In 19: 3.63 -1.17 -1.50; Zn 67: 0.82 3.67 -0.75; O 125: 2.20 -4.54 -1.03; O 155: 0.52 -0.14 -3.83; Zn 62: 3.16 2.16 -0.65; Zn 60: 1.63 -3.80 -2.75; In 6: -0.29 -4.08 2.83; Zn 56: 2.12 -4.73 0.92", "about_this_form": ["A wider search in r²SCAN has since found a lower form at this site and charge.", "In r²SCAN this form's highest filled level lies over the conduction edge or within 0.3 eV of it, so in a larger cell the band may take its electrons.", "Its H is bonded as at charge +1, and metals nearby trap the two further electrons. Except in Ga-rich films with no In, such forms nearly always lie over their site's form at +1 in HSE06, even with the Fermi level at the conduction edge."], "nuclei": [{"nucleus": "²H of atom 167", "is": "an H on metal", "neighbours_(and_how_many_O_each_metal_has)": "Zn at 1.59 Å (3 O), Zn at 1.65 Å (3 O); nearest O at 2.55 and 2.62 Å", "C_Q_MHz": {"r²SCAN": 0.077, "LAK": 0.079, "HSE06": 0.08}, "η": {"r²SCAN": 0.42, "LAK": 0.42, "HSE06": 0.43}}, {"nucleus": "¹⁷O of atom 153", "is": "the most changed O within 4 Å", "neighbours_(and_how_many_O_each_metal_has)": "Ga at 1.78 Å (4 O), Ga at 1.88 Å (5 O), Zn at 2.01 Å (4 O)", "from_the_defect_Å": 2.55, "in_the_perfect_film": "Ga at 1.82 Å (4 O), Ga at 1.96 Å (5 O), Zn at 2.16 Å (4 O), Zn at 2.20 Å (4 O)", "moved_from_there_Å": 0.47, "in_the_perfect_film_in_r²SCAN": {"C_Q_MHz": -2.84, "η": 0.88}, "C_Q_MHz": {"r²SCAN": 3.72, "LAK": 3.57, "HSE06": 3.78}, "η": {"r²SCAN": 0.87, "LAK": 0.85, "HSE06": 0.91}}, {"nucleus": "⁶⁷Zn of atom 66", "is": "the nearest metal to an H on metal", "neighbours": "O at 1.91, 1.96 and 2.07 Å; H at 1.59 Å; nearest metal Zn at 2.85 Å", "from_the_defect_Å": 1.59, "in_the_perfect_film": "O at 1.91, 1.94, 1.98 and 2.09 Å; nearest metal Zn at 2.81 Å", "moved_from_there_Å": 0.24, "in_the_perfect_film_in_r²SCAN": {"C_Q_MHz": 24.9, "η": 0.82}, "C_Q_MHz": {"r²SCAN": 21.2, "LAK": 21.7, "HSE06": 21.8}, "η": {"r²SCAN": 0.09, "LAK": 0.11, "HSE06": 0.12}}, {"nucleus": "⁷¹Ga of atom 43", "is": "a metal with a share of the trapped electrons", "neighbours": "O at 1.91, 1.92 and 1.94 Å; nearest metal Zn at 2.51 Å", "from_the_defect_Å": 1.72, "in_the_perfect_film": "O at 1.83, 1.83, 1.84 and 1.88 Å; nearest metal Zn at 3.10 Å", "moved_from_there_Å": 0.34, "s_electrons_gained_in_r²SCAN": 0.11, "in_the_perfect_film_in_r²SCAN": {"C_Q_MHz": 12.7, "η": 0.28}, "C_Q_MHz": {"r²SCAN": -18.3, "LAK": -19.8, "HSE06": -19.4}, "η": {"r²SCAN": 0.64, "LAK": 0.59, "HSE06": 0.63}}, {"nucleus": "⁶⁷Zn of atom 64", "is": "a metal with a share of the trapped electrons", "neighbours": "O at 2.03, 2.13 and 2.15 Å; nearest metal Ga at 2.51 Å", "from_the_defect_Å": 1.64, "in_the_perfect_film": "O at 1.96, 1.96, 1.97 and 2.08 Å; nearest metal Zn at 2.81 Å", "moved_from_there_Å": 0.39, "s_electrons_gained_in_r²SCAN": 0.08, "in_the_perfect_film_in_r²SCAN": {"C_Q_MHz": 23.3, "η": 0.14}, "C_Q_MHz": {"r²SCAN": -21.1, "LAK": -22.1, "HSE06": -22.5}, "η": {"r²SCAN": 0.81, "LAK": 0.79, "HSE06": 0.77}}], "other_atoms_within_4_Å": {"columns": "the atom (and its neighbours), its distance from the defect in Å, C_Q in MHz in the perfect film in r²SCAN, the same here in r²SCAN, LAK and HSE06, and η here in r²SCAN", "rows": ["Zn 65 (3 O and 1 H, was 4 O) 1.65 -19.7 -25.3 -25.8 -26.5 0.15", "O 146 (GaZn3) 2.61 -3.08 3.53 3.30 3.65 0.86", "O 132 (Ga2Zn) 2.62 5.80 -5.26 -4.88 -5.47 1.00", "O 114 (InGaZn) 2.87 5.12 4.81 4.23 5.14 0.66", "O 148 (InGaZn2) 2.94 -3.17 3.41 3.30 3.49 0.90", "O 77 (InGaZn) 3.02 5.25 5.30 4.92 5.52 0.29", "O 83 (InGaZn) 3.08 4.57 4.33 3.94 4.58 0.47", "O 117 (InZn3) 3.10 1.35 1.75 1.50 1.86 0.49", "O 95 (InGa2) 3.14 5.29 5.37 4.94 5.60 0.36", "Ga 36 (4 O) 3.21 -13.7 -10.9 -10.9 -11.4 0.65", "O 165 (InGaZn) 3.29 4.69 4.36 4.07 4.57 0.53", "O 134 (Zn3) 3.30 3.07 3.86 3.74 3.87 0.33", "O 133 (InGaZn2) 3.42 -1.75 0.88 0.74 0.87 0.56", "Ga 30 (4 O) 3.56 -6.8 -8.1 -8.4 -8.7 0.48", "Ga 34 (5 O) 3.62 9.6 -10.2 -10.3 -10.6 0.64", "Zn 69 (4 O) 3.70 22.2 24.3 24.6 24.5 0.44", "In 19 (5 O) 3.76 -231 -199 -197 -210 0.41", "Zn 67 (4 O) 3.83 37.9 21.5 21.9 22.0 0.28", "O 125 (In2Zn2) 3.85 -1.53 1.42 1.38 1.43 0.97", "O 155 (Ga2Zn) 3.87 -4.98 -4.78 -4.47 -5.00 0.74", "Zn 62 (3 O) 3.88 53.1 51.7 52.4 52.6 0.47", "Zn 60 (4 O) 3.89 -13.1 11.8 12.1 12.2 0.94", "In 6 (5 O, was 6 O) 3.94 319 321 317 338 0.97", "Zn 56 (4 O) 3.96 16.6 21.7 22.1 22.0 0.27"]}, "run_times": ["r²SCAN ground state, with core levels and field gradients, in VASP, 2 runs (168 atoms): 573 to 688 s each on 16 vCPUs (AMD EPYC, Intel Xeon).", "LAK ground state, with core levels and field gradients, in VASP (168 atoms): 681 s on 16 vCPUs (Intel Xeon).", "HSE06 ground state, with core levels and field gradients, in VASP (168 atoms): 3,656 s on 16 vCPUs (AMD EPYC)."]}